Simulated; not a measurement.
{"material": "amorphous Co₇₂B₂₃Ta₅", "nominal_atomic_percent": {"B": 23.0, "Co": 72.0, "Ta": 5.0}, "how_its_cells_were_made": "The learned potential PET-OMat-S 1.0 cooled 4 melts of about 100 atoms (starting temperature 2500 to 2600 K) at 69 to 73 K/ps, with its pressure corrected to DFT's, to 45% of their starting temperature, and then to 300 K in a few ps. VASP, in r²SCAN at one k-point, with collinear spin from a ferromagnetic start, then relaxed each glass's atoms and volume at 0 K. So fast a quench leaves more disorder than a real glass has, and the composition may really crystallise or unmix.", "cell": "Number 4 of 4. One cell's values scatter about the glass's.", "atoms_in_the_cell": {"B": 23, "Co": 72, "Ta": 5}, "structure": {"method": "A learned potential's quench, relaxed in r²SCAN by VASP.", "cubic_cell_side_angstrom": 9.962, "positions_angstrom": {"B": [[9.09, 5.55, 9.78], [1.94, 3.06, 2.74], [2.97, 6.44, 0.83], [7.72, 6.61, 7.1], [4.55, 3.02, 6.32], [9.46, 7.99, 2.4], [8.36, 9.05, 5.12], [7.0, 5.49, 2.69], [1.1, 7.54, 8.6], [4.14, 9.68, 1.41], [2.04, 7.3, 4.2], [2.21, 0.92, 5.76], [9.34, 1.98, 1.88], [6.35, 7.62, 1.01], [5.1, 3.4, 0.51], [6.44, 4.47, 0.15], [5.1, 8.1, 8.73], [6.35, 1.39, 2.81], [7.72, 2.8, 5.39], [5.26, 7.41, 2.67], [0.24, 5.03, 1.15], [5.63, 4.4, 3.48], [2.46, 0.39, 4.02]], "Co": [[5.25, 1.11, 8.4], [1.38, 6.94, 6.45], [9.03, 5.55, 5.7], [3.66, 6.73, 5.5], [1.6, 0.81, 9.54], [1.06, 2.72, 0.94], [9.28, 1.78, 9.66], [3.21, 7.22, 8.69], [3.67, 9.68, 9.41], [5.8, 2.62, 4.39], [8.54, 3.76, 1.02], [9.85, 2.92, 5.21], [7.51, 5.05, 8.48], [4.48, 0.74, 3.38], [8.16, 2.11, 3.51], [2.97, 2.32, 4.18], [4.41, 7.78, 0.84], [6.35, 1.93, 6.67], [9.75, 9.18, 9.08], [9.55, 6.35, 8.01], [5.25, 3.68, 8.33], [4.35, 0.93, 5.75], [7.87, 0.48, 8.46], [2.13, 4.75, 1.73], [3.6, 4.71, 9.87], [3.46, 2.27, 9.9], [4.07, 4.39, 4.8], [4.04, 3.37, 2.37], [3.54, 6.2, 3.11], [2.62, 0.99, 1.89], [0.15, 0.13, 1.31], [1.71, 9.19, 7.57], [8.41, 0.97, 5.92], [1.94, 8.44, 0.54], [2.4, 2.99, 6.21], [6.48, 3.31, 2.01], [2.59, 8.87, 5.3], [7.64, 1.08, 1.28], [4.05, 8.88, 7.09], [5.25, 5.48, 1.67], [7.44, 7.58, 3.02], [5.94, 9.28, 2.26], [1.43, 5.71, 9.5], [8.35, 3.03, 7.35], [5.07, 8.47, 4.67], [5.44, 6.1, 9.27], [0.03, 3.78, 2.93], [0.72, 1.51, 3.37], [7.51, 6.08, 0.86], [9.74, 7.26, 0.46], [3.07, 1.31, 7.69], [6.96, 2.52, 9.43], [6.1, 9.45, 9.82], [0.71, 4.49, 6.94], [9.09, 5.89, 2.68], [7.57, 7.67, 8.88], [7.42, 7.31, 5.33], [9.13, 8.5, 6.89], [8.75, 9.77, 3.3], [3.4, 8.58, 2.93], [5.72, 6.21, 4.2], [9.81, 7.54, 4.46], [1.98, 3.33, 8.63], [7.76, 4.38, 4.1], [1.17, 9.05, 3.12], [8.1, 8.79, 1.03], [5.57, 6.87, 7.08], [9.78, 3.89, 8.98], [5.22, 1.4, 1.08], [0.45, 9.91, 5.27], [1.29, 6.83, 2.31], [6.63, 0.26, 4.52]], "Ta": [[1.63, 4.98, 4.48], [6.55, 9.16, 6.83], [3.35, 5.06, 7.27], [0.45, 1.51, 7.36], [6.33, 4.62, 6.17]]}}, "density": {"method": "The volume that VASP's r²SCAN gave after the learned potential's quench.", "known_error": "Against 31 measured amorphous metals it was 3% high on average, and its root-mean-square error in a change was 9%.", "g_per_cm3": 9.06}}